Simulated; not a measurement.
{"formula": "Ba2NiBr6", "space_group": "P2_1/c", "property": "electric field gradients and quadrupole couplings", "method": {"name": "r²SCAN+U+rVV10 (U = 2.4 eV on Ni)", "program": "our DFT code", "known_error": "In our tests on 74 crystals, none a known magnet or with a U, 83 quadrupole couplings lay typically 10% from the measured ones, but small ones can be far off, and in four salts with nearly degenerate d orbitals Fe's Mössbauer splittings were mostly 1.6 to 3 times too large."}, "notes": ["The gradients are for atoms at rest. Vzz is the tensor's principal value of largest size. A coupling is the size of eQVzz/h, for the isotope's tabulated quadrupole moment Q (Stone, IAEA, INDC(NDS)-0833, 2021). A site's number counts its element's sites in the structure's order.", "The gradient at Ni is less sure than the known error says. In our repeats of gradients over 0.3 × 10²¹ V/m² that passed our other checks, our DFT code's and VASP's sizes differed by over a quarter at 17 of 48 sites of Ni and 12 of 44 of Ir, against 4% of all others.", "The gradients are those of the magnetic state, whose order, uneven filling of the orbitals or slight distortion can give a site a gradient or an asymmetry that the structure's symmetry forbids. Where it makes a site's atoms differ, the largest is given. An NQR line leaves out the hyperfine field of that order, which would split it.", "The remaining notes are on the crystal's structure and ground state.", "In our tests on five chlorides and bromides, the gap in r²SCAN with a U was up to 1.5 eV too narrow.", "r²SCAN+U+rVV10 can choose the wrong magnetic order, or give one to a crystal that really has none."], "caution": "Some of these results are doubtful; see the notes after them.", "values": {"sites": {"Ba": {"Vzz_1e21_V_per_m2": 3.29, "asymmetry": 0.88, "isotope": "137Ba", "quadrupole_coupling_size_MHz": 18.8, "highest_NQR_line_MHz": 10.5}, "Ni": {"Vzz_1e21_V_per_m2": 2.71, "asymmetry": 0.79, "isotope": "61Ni", "quadrupole_coupling_size_MHz": 10.6, "highest_NQR_line_MHz": 5.84}, "Br1": {"Vzz_1e21_V_per_m2": 12.6, "asymmetry": 0.42, "Vzz_axis": "towards a neighbouring Ni", "isotope": "79Br", "quadrupole_coupling_size_MHz": 93.7, "highest_NQR_line_MHz": 48.2}, "Br2": {"Vzz_1e21_V_per_m2": 13.2, "asymmetry": 0.89, "Vzz_axis": "at 12° to its shortest bond (to Ni)", "isotope": "79Br", "quadrupole_coupling_size_MHz": 98.6, "highest_NQR_line_MHz": 55.4}, "Br3": {"Vzz_1e21_V_per_m2": 10.8, "asymmetry": 0.52, "Vzz_axis": "towards a neighbouring Ni", "isotope": "79Br", "quadrupole_coupling_size_MHz": 80.7, "highest_NQR_line_MHz": 42.1}}}, "structure": {"cell": {"a": 6.919, "b": 7.962, "c": 12.122, "beta": 123.86}, "sites": [["Ba", "4e", 0.2839, 0.0967, 0.744], ["Ni", "2a", 0, 0, 0], ["Br", "4e", 0.1679, 0.0101, 0.2472], ["Br", "4e", 0.2138, 0.7109, 0.0407], ["Br", "4e", 0.3493, 0.1713, 0.0396]], "relaxed_in": "r²SCAN+U+rVV10 (U = 2.4 eV on Ni)", "starting_structure": "a calculated one from the Alexandria database"}, "ground_state": {"method": "r²SCAN+U+rVV10", "program": "our DFT code", "energy_above_hull_meV_per_atom": 16, "magnetic_order": "antiferromagnetic"}, "notes_on_the_results": {"notes": ["By Löwdin's projections, Br1's p orbital along the axis of Vzz holds 1.78 electrons, and the two across it 1.85 each on average; Br2's p orbital along the axis of Vzz holds 1.78 electrons, and the two across it 1.85 each on average; Br3's p orbital along the axis of Vzz holds 1.79 electrons, and the two across it 1.83 each on average. These counts move charge from anions to cations, so they compare only between sites with like neighbours, and to about 0.03 electron. In our tests an imbalance of under 0.2 electron followed the gradient poorly.", "Where the asymmetry is near 1, Vzz's sign and axis say little."]}, "run_times": {"this_property": ["Our DFT code, r²SCAN+U+rVV10 single point with electric field gradients (18 atoms, 72 k-points, spin-polarised): 88 s on 16 vCPUs (Intel Xeon).", "Our DFT code, r²SCAN+U+rVV10 single point (18 atoms, 72 k-points, spin-polarised): 2.0 min on 16 vCPUs (Intel Xeon).", "Together these used 56 vCPU-minutes."]}}